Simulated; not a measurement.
{"formula": "La6As2PCl3", "space_group": "C2/m", "property": "band gap", "method": {"name": "HSE06, without phonons or spin–orbit coupling", "program": "dft", "known_error": "In our tests HSE06 closed several narrow gaps, of up to 0.3 eV, and an optical one of 0.75 eV. A zero can also be false where the real crystal has a lower symmetry."}, "notes": ["The calculation keeps the crystal's symmetry, so it could miss a gap that needs orbitals or charges to order, or atoms to pair."], "values": {"band_gap_eV": 0.0}, "structure": {"cell": {"a": 18.447, "b": 4.28, "c": 8.442, "beta": 102.06}, "sites": [["La", "4i", 0.16, 0, 0.0879], ["La", "4i", 0.1697, 0, 0.5766], ["La", "4i", 0.4985, 0, 0.7662], ["As", "4i", 0.3341, 0, 0.6667], ["P", "2a", 0, 0, 0], ["Cl", "2c", 0, 0, 0.5], ["Cl", "4i", 0.3314, 0, 0.1652]], "relaxed_in": "r²SCAN+rVV10", "starting_structure": "a calculated one from the Alexandria database"}, "ground_state": {"method": "r²SCAN+rVV10", "program": "dft", "energy_above_hull_meV_per_atom": 1, "band_gap_eV": 0.0, "magnetic_order": "none"}, "run_times": {"this_property": ["HSE06 single point with band energies (12 atoms, 64 k-points, bands at 13 k-points): 64 s on 16 vCPUs (Intel Xeon)."]}}